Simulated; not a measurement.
{"formula": "Ba3Ge5", "space_group": "Cmcm", "property": "orbital make-up of the electronic states", "method": {"name": "r²SCAN, with Löwdin's projections of the states", "program": "our DFT code", "known_error": "In our tests on 61 crystals, our DFT code and VASP agreed within 0.05 eV on a centre and 1 point on a share nine times in ten, but another choice of orbitals often changes a share by 10 to 60% of itself, and typically moves a centre by 0.1 eV, or by 0.3 for an early metal's d and 0.7 for a metal's p."}, "notes": ["Our DFT code projects the states on free atoms' orbitals, made orthogonal by Löwdin's method, and our own script averages over energy, so counts and shares are approximate.", "A shell's centre is the mean energy of the middle 80% of its filled states, over all its element's atoms, and its marks are the means around their 10% and 90% points. Its count includes its share of the bonds, so a formally empty shell has one too.", "Energies are from the Fermi level, and states are counted down to −17 eV. A shell may have gaps between its marks, so its centre is a mean and needn't be a level. Weight in a distant band can pull a mark far out, and the centre too.", "Densities of states are of both spins, and are converged to about 5%, except beside narrow peaks and in dips. Those at the Fermi level are averaged over about 0.1 eV, so beside a steep edge they take in its tail.", "The rest of the states lies in shells that aren't named, such as most elements' outer s, or in no orbital, as between the atoms. Most metals' empty p shells aren't projected on, so their neighbours' counts and shares take in part of that weight.", "The empty d shell of Ba is projected on for the shares, and not for the counts.", "The d shell of Ba is wide enough to take in part of the neighbours' states, so its weight at the Fermi level can be too high.", "These states are calculated without spin–orbit coupling, which would split Ba 5p."], "values": {"filled_shells": {"Ba 5p": {"electrons_per_atom": 6.0, "centre_eV": -14.02, "lower_mark_eV": -14.3, "upper_mark_eV": -13.5}, "Ge 4s": {"electrons_per_atom": 1.6, "centre_eV": -8.14, "lower_mark_eV": -12.0, "upper_mark_eV": -4.4}, "Ge 4p": {"electrons_per_atom": 3.1, "centre_eV": -2.78, "lower_mark_eV": -8.7, "upper_mark_eV": -0.9}}, "states_at_the_fermi_level_per_eV_per_atom": 0.44, "mean_states_per_eV_per_atom_in_ranges_from_the_fermi_level": {"−1.5 to 0 eV": 0.37, "−0.3 to 0 eV": 0.51, "0 to 0.3 eV": 0.36, "0 to 1.5 eV": 0.49}, "shares_at_the_fermi_level_percent": {"Ge 4p": 48, "Ba 5d": 45, "Ge 4s": 2, "the rest": 5}, "states_at_the_fermi_level_per_eV_per_atom_of_its_element": {"Ba 5d": 0.53, "Ge 4s": 0.015, "Ge 4p": 0.33}}, "structure": {"cell": {"a": 10.362, "b": 8.686, "c": 10.388}, "sites": [["Ba", "4c", 0, 0.1544, 0.25], ["Ba", "8e", 0.2892, 0, 0], ["Ge", "4c", 0, 0.5716, 0.25], ["Ge", "8f", 0, 0.2045, 0.5732], ["Ge", "8g", 0.1785, 0.7843, 0.25]], "relaxed_in": "r²SCAN", "starting_structure": "a calculated one from the Materials Project"}, "ground_state": {"method": "r²SCAN", "program": "our DFT code", "energy_above_hull_meV_per_atom": 13, "magnetic_order": "none"}, "notes_on_the_results": {"notes": ["Within 1.5 eV of the Fermi level the density of states, per eV and atom and averaged over about 0.1 eV, is highest (0.89) at the lower end of that range. Within 1.5 eV of the Fermi level it is lowest (0.044) at −0.85 eV."]}, "run_times": {"this_property": ["Our DFT code, r²SCAN single point with density of states, 2 runs (16 atoms, 144 k-points, 700-point k-mesh for the density of states): 60 s to 1.8 min each on 16 vCPUs.", "Of these, the runs added for the analysis of the shells (methods run: r²SCAN) used 16 vCPU-minutes.", "Of these, the runs added for the analysis of the Fermi level (methods run: r²SCAN) used 29 vCPU-minutes.", "A calculation may also rest on runs that weren't added for it."]}}